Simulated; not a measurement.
{"formula": "Sb3As", "space_group": "R-3m", "property": "optical response and colour of a metal", "method": {"name": "r²SCAN+rVV10", "program": "dft", "known_error": "In our tests on 21 metals, its reflectance near 633 nm missed the measured one by 4 percentage points in the median, but by 19 to 28 in copper, TiN and AuAl₂, and in an earlier test by 38 in VN."}, "notes": ["The spectrum is that of independent particles, without local fields or spin–orbit coupling. The free electrons' damping isn't calculated, but taken as 0.1 eV. The transitions between bands are smeared by 0.1 eV, and their lifetimes, which would smooth peaks and dips, are left out.", "A reflectance is a flat surface's at normal incidence, and the colour is that of its mirror reflection in daylight. They and ε are means over polarisations. The film is free-standing and has that mean ε, and the sunlight is AM1.5G. The sphere is far smaller than the wavelength, and a value for a range is a mean over photon energy.", "The lowest plasmon is taken as the first energy at which ε₁ rises through zero with an ε₂ under 2, or under 5 if that zero is sharp. The strongest peak of energy loss can lie far higher."], "structure": {"cell": {"a": 4.218, "c": 20.612}, "sites": [["Sb", "3a", 0, 0, 0], ["Sb", "6c", 0, 0, 0.2449], ["As", "3b", 0, 0, 0.5]], "relaxed_in": "r²SCAN+rVV10", "starting_structure": "a calculated one from the Alexandria database"}, "values": {"unscreened_plasma_energy_of_free_electrons_eV": 8.32, "least_unscreened_plasma_energy_over_polarisations_eV": 8.17, "polarisation_of_plasmon_and_onset": "none, as they are those of the mean ε", "lowest_plasmon_eV": 5.45, "interband_onset_eV": null, "reflectance_percent": {"450 nm": 94, "550 nm": 94, "633 nm": 94, "650 nm": 94}, "permittivity_at_633_nm": {"ε1": -43, "ε2": 10}, "interband_ε2": {"0.5 eV": 182, "0.75 eV": 61, "1 eV": 59, "1.25 eV": 47, "1.5 eV": 23, "2 eV": 8.5, "3 eV": 2.2, "5 eV": 0.86}, "plasmonic_quality_−ε1/ε2_at_633_nm": 4.3, "colour_CIELAB": {"L*": 97, "a*": 0, "b*": 0, "C*": 0}, "sunlight_absorbed_by_an_opaque_piece_percent": 7, "daylight_through_a_10_nm_film_percent": 16, "width_of_hyperbolic_range_eV": 0.0, "absorption_of_a_small_sphere_in_water_um2_per_um3": {"400 to 700 nm": 2.5, "700 to 1350 nm": 0.66}, "mean_interband_ε2_from_800_to_2500_nm": 61}, "ground_state": {"method": "r²SCAN+rVV10", "program": "dft", "energy_above_hull_meV_per_atom": 73, "magnetic_order": "none"}, "notes_on_the_results": {"notes": ["The free electrons' plasma energy is 8.32 eV (8.4 across c and 8.2 along c). With the transitions between bands, the lowest plasmon lies at 5.45 eV, where the mean ε₁ rises through zero and ε₂, with the free electrons' part, is 1.3. By axis, the lowest plasmons are: 5.45 eV across c and 5.44 eV along c.", "Up to 8 eV, the mean ε₂ of the transitions between bands has a local peak of 9.0 at 6.6 eV. It is already over 1 at 0.3 eV, the lowest energy that is looked at, so no onset is given. But it falls under 1 higher up. Counting only energies below 5 eV, it stays there longest from 4.31 eV, and that stretch ends at 5.30 eV. A clear window, in which it stays under 1 just above the plasmon, is looked for only where the plasmon lies under 5 eV.", "Between 0.5 and 5 eV, a small sphere of it in water absorbs with its most prominent peak at 4.76 eV, where its cross-section for each volume is 550 μm² per μm³ and ε is −3.5 + 0.88i. The sphere's plasmon needs ε₁ near −3.5 and a small ε₂.", "The remaining notes are on the crystal's structure and ground state.", "Another structure of this formula, one from Alexandria in space group Pmm2, lies 38 meV per atom below the crystal."]}, "run_times": {"this_property": ["r²SCAN+rVV10 single point with independent-particle optics (4 atoms, 500 k-points, 61 bands, k·p interpolation between the k-points): 83 s on 4 vCPUs (Intel Xeon)."]}}